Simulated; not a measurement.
{"formula": "Zr3Ni3Sb4", "space_group": "I-43d", "property": "large polarons", "method": {"name": "r²SCAN, by Fröhlich's model and Feynman's solution of it, from the band masses, the Born charges and the vibrations at Γ", "program": "dft", "known_error": "In our tests on six simple semiconductors and halides, the electrons' coupling lay within 20% of the value that follows from measurements in five (listed by Devreese, arXiv:cond-mat/0004497) and was half of it in CuCl (whose measured phonon we took from memory), and holes, edges of d or f bands and compounds of Pb, Bi or Po weren't tested."}, "notes": ["Spin–orbit coupling is left out. Where an edge is made of the levels of Sb, other than s levels, it can change that carrier's mass severalfold, and the other values change with the mass.", "Masses are in electron masses, at the polar phonons' energy from each band edge, and α is the Fröhlich coupling. The model leaves out short-range forces, which can trap a carrier whatever its α.", "Here k is in the reciprocal vectors of the cell that is given."], "caution": "Some of these results are doubtful; see the notes after them.", "values": {"electron_frohlich_coupling": 0.186, "electron_polaron_binding_meV": 4.3, "electron_polaron_mass_m_e": 0.48, "hole_frohlich_coupling": 0.329, "hole_polaron_binding_meV": 7.7, "hole_polaron_mass_m_e": 1.2, "mean_longitudinal_polar_phonon_meV": 23}, "structure": {"cell": {"a": 9.093}, "sites": [["Zr", "12a", 0.375, 0, 0.25], ["Ni", "12b", 0.875, 0, 0.25], ["Sb", "16c", 0.0812, 0.0812, 0.0812]], "relaxed_in": "r²SCAN", "starting_structure": "a measured one from the Crystallography Open Database"}, "ground_state": {"method": "r²SCAN", "program": "dft", "energy_above_hull_meV_per_atom": 16, "magnetic_order": "none"}, "notes_on_the_results": {"notes": ["ε∞ is 30.31 and ε₀ is 45.9, and 1/ε∞ − 1/ε₀, as a mean over directions, is 0.0112. The longitudinal polar modes that screen most lie between 14 and 34 meV.", "Electrons, at Γ: the conductivity mass is 0.47, and α uses ⟨√m⟩² = 0.46, over 2 bands. Summed over the polar modes, α is 0.19, and with a mean phonon of 23 meV the length √(ħ/2mω) is 18.9 Å. The polaron is bound by 4.3 meV, and its mass is 0.48.", "Holes, at a point near k = (0.37, 0.06, 0.06): the conductivity mass is 1.1, and α uses ⟨√m⟩² = 1.4, over 2 bands. Summed over the polar modes, α is 0.33, and with a mean phonon of 23 meV the length √(ħ/2mω) is 10.6 Å. The polaron is bound by 7.7 meV, and its mass is 1.2. With the band's anisotropy, the coupling adds to the polaron's mass, to first order, as α = 0.45 would in a round band. By direction and band, the masses run from about 0.44 to 4.8 or more, so one mass stands for them only roughly.", "Each band within 0.12 eV of an edge is calculated out to 0.4 Å⁻¹ from it, and interpolated smoothly between the calculated directions. The conductivity mass is from the carriers' mean squared speed in those bands, by Boltzmann's weights. Their kT is set to two fifths of the phonons' energy, so that a parabolic band's current would be carried at that energy.", "For the coupling and the range of masses, a band is taken as a parabola in each direction, which understates α and the polaron's mass where it flattens further out. Where it doesn't reach the phonons' energy, the parabola is fitted where it comes nearest to that, and is rough. In the coupling, a split-off band counts by its Boltzmann factor at 300 K, or is left out if it's over 0.04 eV away and flat in some direction. A polaron's mass is the conductivity mass times the factor that Feynman's whole solution gives for the ellipsoid that best fits its band.", "With so narrow a calculated gap, ε∞ and a light band's mass can be far off, and the polarons' values with them.", "The remaining notes are on the crystal's structure and ground state.", "Without spin–orbit coupling, a narrow gap in r²SCAN of a compound of Sb, Te, Hg or Tl can be too wide as well as too narrow."]}, "run_times": {"this_property": ["r²SCAN DFPT Γ-point phonons, permittivity and Born charges with their ground state (20 atoms, 5×5×5 k-mesh, further k-points of its own for the field's response): 15 min on 4 vCPUs (Intel Xeon Platinum 8259CL).", "r²SCAN single point with band energies, 2 runs (20 atoms, 4×4×4 k-mesh): 40 s (bands at 49 k-points) and 66 s (bands at 197 k-points) on 16 vCPUs (AMD EPYC).", "r²SCAN single point with band energies (20 atoms, 4×4×4 k-mesh, bands at 1 k-point): 12 s on 4 vCPUs (AMD EPYC).", "Together these used 91 vCPU-minutes."]}}